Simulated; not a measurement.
{"formula": "Ta2GaAl", "space_group": "Cmcm", "property": "electric field gradients and quadrupole couplings", "method": {"name": "r²SCAN", "program": "dft", "known_error": "In our tests on 74 crystals, 83 quadrupole couplings of various elements lay typically 10% from the measured ones, and within 25% four times in five, though small ones can be far off."}, "notes": ["The gradients are for atoms at rest. Vzz is the tensor's principal value of largest size. A coupling is the size of eQVzz/h, for the isotope's tabulated quadrupole moment Q (Stone, IAEA, INDC(NDS)-0833, 2021).", "Spin–orbit coupling is left out, which can move the gradients at and beside Ta. In our tests it moved some heavy elements' by next to nothing, and Bi's in Bi₂Se₃ by over half."], "caution": "Some of these results are doubtful; see the notes after them.", "values": {"sites": {"Ta": {"Vzz_1e21_V_per_m2": 15.6, "asymmetry": 0.13, "isotope": "181Ta", "quadrupole_coupling_size_MHz": 1192, "highest_NQR_line_MHz": 255}, "Ga": {"Vzz_1e21_V_per_m2": 6.4, "asymmetry": 0.7, "isotope": "69Ga", "quadrupole_coupling_size_MHz": 26.5, "highest_NQR_line_MHz": 14.3}, "Al": {"Vzz_1e21_V_per_m2": 0.69, "asymmetry": 0.58, "Vzz_axis": "towards a neighbouring Ga", "isotope": "27Al", "quadrupole_coupling_size_MHz": 2.46, "highest_NQR_line_MHz": 0.696}}}, "structure": {"cell": {"a": 7.942, "b": 6.53, "c": 5.011}, "sites": [["Ta", "8g", 0.1911, 0.3367, 0.25], ["Ga", "4c", 0, 0.6631, 0.25], ["Al", "4a", 0, 0, 0]], "relaxed_in": "r²SCAN", "starting_structure": "a calculated one from the Alexandria database"}, "ground_state": {"method": "r²SCAN", "program": "dft", "energy_above_hull_meV_per_atom": 76, "magnetic_order": "none"}, "notes_on_the_results": {"notes": ["By Löwdin's projections, Al's p orbital along the axis of Vzz holds 0.72 electrons, and the two across it 0.84 each on average. These counts move charge from anions to cations, so they compare only between sites with like neighbours, and to about 0.03 electron. In our tests an imbalance of under 0.2 electron followed the gradient poorly.", "At Ta and Ga, a coarser mesh of k-points may change the gradient by up to a quarter, or by 0.04 × 10²¹ V/m² where it is small."]}, "run_times": {"this_property": ["r²SCAN single point with electric field gradients, 2 runs (8 atoms): 10 s (1,400 k-points) and 16 s (3,042 k-points) on 16 vCPUs (AMD EPYC).", "r²SCAN single point (8 atoms, 640 k-points): 20 s on 4 vCPUs (AMD EPYC).", "Together these used 8.3 vCPU-minutes."]}}